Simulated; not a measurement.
{"formula": "AgFeF4", "space_group": "Pmna", "property": "orbital make-up of the electronic states", "method": {"name": "r²SCAN+U (U = 2.5 eV on Fe), with Löwdin's projections of the states", "program": "our DFT code", "known_error": "In our tests on eleven compounds of Cr to Ni, VASP's U, which acts on other orbitals than our DFT code's, gave the d states 1 to 9 points more of the valence edge, in one made the lowest empty state another band's, and moved the d states' centre up by up to 0.4 eV and the anion's p down by up to 0.6 in the five where those were compared, while another choice of orbitals often changes a share by 10 to 60% of itself."}, "notes": ["Our DFT code projects the states on free atoms' orbitals, made orthogonal by Löwdin's method, and our own script averages over energy, so counts and shares are approximate.", "A shell's centre is the mean energy of the middle 80% of its filled states, over all its element's atoms, and its marks are the means around their 10% and 90% points. Its count includes its share of the bonds, so a formally empty shell has one too.", "What a shell has below the lowest energy that is counted, as in the 2s bands of N, O and F, is left out, so its count can be short.", "Energies are from the valence-band top, and states are counted down to −12 eV. A shell may have gaps between its marks, so its centre is a mean and needn't be a level. Weight in a distant band can pull a mark far out, and the centre too.", "The U lowers the filled states of the shell that it acts on and raises the empty ones, so these figures depend on its size.", "The shares of the highest filled and the lowest empty state are means over any states that are degenerate with them. Those within 0.3 eV can differ, since a flatter band nearby can outweigh that state.", "The rest of the states lies in shells that aren't named, such as most elements' outer s, or in no orbital, as between the atoms. Most metals' empty p shells aren't projected on, so their neighbours' counts and shares take in part of that weight.", "The remaining notes are on the crystal's structure and ground state.", "In our tests on five chlorides and bromides, the gap in r²SCAN with a U was up to 1.5 eV too narrow. We have tested no fluoride, whose gap may be several eV too narrow.", "r²SCAN+U can choose the wrong magnetic order, or give one to a crystal that really has none."], "structure": {"cell": {"a": 5.394, "b": 5.821, "c": 5.167}, "sites": [["Ag", "2a", 0, 0, 0], ["Fe", "2c", 0.5, 0.5, 0], ["F", "4g", 0.25, 0.3941, 0.25], ["F", "4h", 0, 0.2029, 0.6435]], "relaxed_in": "r²SCAN+U (U = 2.5 eV on Fe)", "starting_structure": "a calculated one from the Open Quantum Materials Database"}, "values": {"filled_shells": {"Ag 4d": {"electrons_per_atom": 9.9, "centre_eV": -1.03, "lower_mark_eV": -2.4, "upper_mark_eV": -0.3}, "Fe 3d": {"electrons_per_atom": 5.5, "centre_eV": -6.84, "lower_mark_eV": -8.3, "upper_mark_eV": -3.0}, "F 2p": {"electrons_per_atom": 5.7, "centre_eV": -4.2, "lower_mark_eV": -6.5, "upper_mark_eV": -2.6}}, "shares_within_0.3_eV_of_the_valence_band_top_percent": {"Ag 4d": 75, "F 2p": 17, "Fe 3d": 2, "the rest": 6}, "shares_within_0.3_eV_of_the_conduction_band_bottom_percent": {"Fe 3d": 91, "F 2p": 8, "the rest": 1}, "shares_of_the_highest_filled_state_percent": {"Ag 4d": 68, "F 2p": 23, "Fe 3d": 3, "the rest": 6}, "shares_of_the_lowest_empty_state_percent": {"Fe 3d": 94, "F 2p": 5, "the rest": 1}}, "ground_state": {"method": "r²SCAN+U", "program": "our DFT code", "energy_above_hull_meV_per_atom": 28, "magnetic_order": "antiferromagnetic"}, "run_times": {"this_property": ["Our DFT code, r²SCAN+U single point with density of states (12 atoms, 5×5×5 k-mesh, 1,210-point k-mesh for the density of states, spin-polarised): 52 s on 16 vCPUs (AMD EPYC)."]}}